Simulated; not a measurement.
{"formula": "Pd6GeBi2", "space_group": "Immm", "property": "plasma frequency and Fermi velocity", "method": {"name": "r²SCAN", "program": "The DFT code and BoltzTraP2 26.3.1", "known_error": "In our tests on 28 metals, its plasma frequencies missed the measured ones by 13% in the median and were mostly too high, most of all in the magnets Fe and FeSn, at 1.7 and 2.6 times the measured."}, "notes": ["BoltzTraP2 interpolated the bands from 4163 irreducible k-points. The sums over the Fermi surface are at 300 K, without spin–orbit coupling. The plasma frequency is Drude's, unscreened. All electrons are taken to have one mean free path λ, which isn't calculated. Correlations that make electrons heavier are left out."], "values": {"plasma_frequency_eV": 4.87, "rms_fermi_velocity_1e5_m_per_s": 7.12, "resistivity_times_mean_free_path_1e-16_ohm_m2": 15.8, "lowest_plasma_frequency_eV": 3.73, "highest_plasma_frequency_eV": 6.33, "resistivity_times_mean_free_path_along_best_axis_1e-16_ohm_m2": 10.0, "resistivity_times_mean_free_path_along_worst_axis_1e-16_ohm_m2": 25.6}, "structure": {"cell": {"a": 3.891, "b": 7.283, "c": 12.202}, "sites": [["Pd", "4g", 0, 0.2058, 0], ["Pd", "8l", 0, 0.2851, 0.3357], ["Ge", "2b", 0, 0.5, 0.5], ["Bi", "4j", 0.5, 0, 0.3498]], "relaxed_in": "r²SCAN", "starting_structure": "a calculated one from the Alexandria database"}, "ground_state": {"method": "r²SCAN", "program": "dft", "energy_above_hull_meV_per_atom": 90, "magnetic_order": "none"}, "notes_on_the_results": {"notes": ["The plasma frequency is 6.33 eV along b, 4.16 along a and 3.73 along c, with a root mean square of 4.87. On their own k-mesh, these sums have 0.34 states per eV and atom at the Fermi level.", "The resistivity times λ is 10.0 × 10⁻¹⁶ Ω m² along b, 19.8 along a and 25.6 along c, with a harmonic mean of 15.8."]}, "run_times": {"this_property": ["r²SCAN single point with band energies (9 atoms, 240 k-points, bands at 93 k-points): 26 s on 4 vCPUs (AMD EPYC).", "r²SCAN single point with band energies, 12 runs (9 atoms, 240 k-points): from 11 s (bands at 560 k-points) to 29 s (bands at 1,041 k-points) on 16 vCPUs, summing to 4.0 min.", "BoltzTraP2, band interpolation and Boltzmann transport, 4 runs (9 atoms, 5 bands): from 7 s (93 irreducible k-points) to 15 s (1,513 irreducible k-points) on 4 vCPUs (Intel Xeon), summing to 38 s.", "BoltzTraP2, band interpolation and Boltzmann transport (9 atoms, 5 bands, 4,163 irreducible k-points): 68 s on 32 vCPUs (AMD EPYC).", "Together these used 1.7 vCPU-hours."]}}